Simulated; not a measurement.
{"formula": "HfTa2Si2", "space_group": "P4/mbm", "property": "Bader charges", "method": {"name": "r²SCAN, with Bader's analysis of the density", "program": "our DFT code", "known_error": "In our tests on over 100 crystals, our DFT code's and VASP's mean charges of an element differed by 0.01 e in the median, and by about 0.3 e at most, in perchlorates, where our DFT code's match a calculation with all the electrons."}, "notes": ["A Bader charge is not an oxidation state: in a salt it's usually smaller, and in an alloy it also counts how the atoms share the space.", "Our own script averages the atoms' charges, and gives any maximum of the density on a bond between two like atoms of a non-metal or metalloid to those atoms.", "Electrons between the atoms, as in an electride, count as an atom's unless the density has a maximum there.", "The values leave out spin–orbit coupling."], "values": {"mean_charges_e": {"Hf": 1.24, "Ta": 0.68, "Si": -1.31}, "mean_basin_volumes_Å3": {"Hf": 14.3, "Ta": 16.2, "Si": 17.2}}, "structure": {"cell": {"a": 6.821, "c": 3.485}, "sites": [["Hf", "2a", 0, 0, 0], ["Ta", "4h", 0.1705, 0.6705, 0.5], ["Si", "4g", 0.3747, 0.8747, 0]], "relaxed_in": "r²SCAN", "starting_structure": "a calculated one from the Open Quantum Materials Database"}, "ground_state": {"method": "r²SCAN", "program": "our DFT code", "energy_above_hull_meV_per_atom": 65, "magnetic_order": "none"}, "run_times": {"this_property": ["Our DFT code, r²SCAN single point with Bader charges (10 atoms, 500 k-points): 24 s on 4 vCPUs (AMD EPYC)."]}}